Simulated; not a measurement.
{"fragment": "SiH2Br", "formula": "SiH2Br", "face": "C54-TiSi₂(111)", "about": "Part of a network of reactions for the thermal atomic layer deposition of TiSi2 on itself. The slab was cut from the crystal at rev-vdW-DF2's lattice (a = 4.805, b = 8.267, c = 8.541 Å), and is 6.9 Å thick, with its lowest 42% of atoms held and Si outermost. In rev-vdW-DF2 it had the lowest surface energy of 26 endings of 9 low-index faces that aren't polar, each in its smallest cell, at chemical potentials midway between those of the film's equilibria with its two neighbouring solids. In rev-vdW-DF2's tests of this slab with Cl, CO and an adatom, a finer k-mesh than the energies' moved an energy of adsorption by up to 0.01 eV (1.1%), a wider cell (where the site was the same) by 0.006 eV (0.5%), and more held layers by 0.04 eV (3.5%), where the percentages are of those energies' mean size. The film is taken to be this form of the crystal, though it may grow in another, or be amorphous.", "method": "Plane-wave PAW DFT. rev-vdW-DF2 made the structures and vibrations, from starts that learned potentials proposed, and r²SCAN+rVV10, optB88-vdW and RPBE are single points on those structures. optB88-vdW is close kin to rev-vdW-DF2, so their agreement shows little, and RPBE has no dispersion, so it binds large fragments too weakly. A star marks what is adsorbed. Each fragment is alone in its cell on a clean face, where a film that grows is crowded and rough. Energies are electronic, with no zero-point energy unless they say so. The slab is Ti24Si48, with its lowest 30 atoms held, in a cell of 1.36 nm² by 22.5 Å, with a dipole correction. Its k-mesh is 2×2 shifted for structures and 3×3 for energies, which are extrapolated from a Gaussian smearing of 0.2 eV. Each energy had a search for lower electronic states. rev-vdW-DF2's also tested for a magnet, and the other methods have spin only where it found one. Free molecules and solids were relaxed in rev-vdW-DF2 too, in cells and meshes of their own, and each method has one cutoff for them and the slab. Atoms count as bonded within 1.22 times the sum of their covalent radii plus 0.1 Å, and hollows of different stacking aren't told apart. Wavenumbers are with the slab held still, so by the reduced mass the stretch of a bond to one of its atoms is too low, by up to about half where that atom is much the lighter.", "search": "The learned potential PET-MAD relaxed 40 starts, which were made by docking it at random sites. It then tried 16 changes to the lowest. Another learned potential relaxed 96 more starts. DFT relaxed 5 of the proposed structures.", "known_errors": ["Against 9 binding energies of H, O and small molecules on Ru, Rh and Ir, derived from measurements, the mean absolute error was 0.33 eV (29% of the mean size) in rev-vdW-DF2, 0.49 (43%) in r²SCAN+rVV10, 0.33 (29%) in optB88-vdW and 0.29 (25%) in RPBE. In rev-vdW-DF2, all of them were too strong. RPBE's error is mostly that of NH₃ and two alkanes, which it binds too weakly or not at all. In rev-vdW-DF2, 7 differences between them of over 0.2 eV (0.61 on average) were 25% off, and 100% had the right sign. So rev-vdW-DF2 missed our pass mark (0.2 eV and 25%, with differences under 50% off and 85% right in sign). Trends between faces are barely tested. No measured case had a halogen, a precursor or a large ligand, or was on Mo or a compound.", "A random 75 early fragments were searched again, about three times as hard and from another seed. In rev-vdW-DF2 that found a state over 0.1 eV lower (3% of a mean formation energy) in 6 of them, by at most 0.8 eV. The larger ones among them had had about 50 to 65 starts on PET-MAD, where later ones have 112."], "first_starts_that_became_something_else_on_PET-MAD": {"SiH2* + Br*": 4}, "formation_energy_eV": {"reaction": "SiH4(g) + HBr(g) → SiH2Br* + 1.5 H2(g)", "rev-vdW-DF2": -1.43, "r²SCAN+rVV10": -1.4, "optB88-vdW": -1.41, "RPBE": -0.76, "range": "0.67 eV, 54% of their mean size (0.03 eV without RPBE)", "signs": "agree"}, "in_rev-vdW-DF2": {"bonded": "Si to 1 Si and 1 Ti; Br to 1 Si", "bonds_to_the_slab_Å": {"Si1–Ti(s)": [2.6], "Si1–Si(s)": [2.81], "Br4–Si(s)": [2.81]}, "own_bonds_Å": {"Si1–H2": 1.5, "Si1–H3": 1.5, "Si1–Br4": 2.41}, "bader_charge_e": -0.37, "bader_charges_e": {"Si1": 1.5, "H2": -0.64, "H3": -0.64, "Br4": -0.59}, "work_function_eV": {"clean": 4.68, "with_it": 4.96}, "d_band_centre_of_the_bonded_atoms_when_clean_eV": 1.13, "largest_move_of_a_slab_atom_Å": 0.17, "wavenumbers_cm-1": "23 50 84 104 233 268 407 659 736 889 2075 2086", "poses_and_their_eV_above_it_on_the_structures_mesh": [["Si to 1 Si and 1 Ti; Br to 1 Si", 0.0], ["Si to 1 Si and 1 Ti; H to 1 Ti", 0.09], ["Si to 2 Si and 1 Ti; H to 1 Ti", 0.28]], "structure_Å": "Si1 0.00 0.00 1.58; H2 0.31 -1.32 2.23; H3 -1.07 0.63 2.43; Br4 1.80 1.31 2.51; Ti(s) -0.27 0.41 -0.98; Si(s) -1.92 -1.28 -0.02; Si(s) 1.03 2.46 0.07"}, "run_times": ["a search for a fragment's poses with the learned potential PET-MAD (76 atoms): 161 s on 16 vCPUs (AMD EPYC).", "relaxations with a learned potential, and not DFT (76 atoms): 13 s on one shared H100.", "rev-vdW-DF2 relaxation of a slab, 6 runs (72 to 76 atoms): 25 to 124 s each on 16 vCPUs (AMD EPYC).", "rev-vdW-DF2 single point on a slab, with a search for lower electronic states, 4 runs (72 to 76 atoms): 15 to 267 s each on 16 vCPUs (AMD EPYC).", "r²SCAN+rVV10 single point on a slab, with a search for lower electronic states, 2 runs (72 to 76 atoms): 68 to 112 s each on 16 vCPUs (AMD EPYC).", "optB88-vdW single point on a slab, with a search for lower electronic states, 2 runs (72 to 76 atoms): 23 to 36 s each on 16 vCPUs (AMD EPYC).", "RPBE single point on a slab, with a search for lower electronic states, 2 runs (72 to 76 atoms): 24 to 31 s each on 16 vCPUs (AMD EPYC).", "rev-vdW-DF2 force constants of an adsorbate by finite differences in the DFT code (76 atoms): 267 s on 16 vCPUs (AMD EPYC)."]}